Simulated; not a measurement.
{"formula": "YPO4", "space_group": "P2_1/c", "property": "surface energy and band edges", "of": {"face": "(0 1 0)", "termination": "half a plane of O, with O at 0.66 Å beneath it as cut"}, "method": {"name": "r²SCAN on a slab, with HSE06 for the band edges that are marked so", "program": "dft", "known_error": "In our tests on ten faces, ionisation energies were on average 0.4 eV off in HSE06 and 0.8 in r²SCAN, and up to 1.1 and 1.7 too low (MgO), and seven faces' affinities 0.3 and 0.4 eV off on average, and up to 0.9 and 1.2; the surface energy is untested."}, "notes": ["The band edges are the crystal's own, and leave out the face's states in the gap.", "The cut leaves half of one plane on each side, and a face that ends in a whole plane can have very different values.", "The cut breaks 14.9 Y–O (2.33 to 2.41 Å) bonds per nm², for the two new faces together.", "The slab is bare and stoichiometric. A learned potential (PET-OMat) chose its cut and starting positions, from which r²SCAN relaxed it, with its middle held. A reconstruction may have been missed.", "The remaining notes are on the crystal's structure and ground state.", "The gap in r²SCAN is typically 20 to 30% too narrow, by our tests."], "caution": "Some of these results are doubtful; see the notes after them.", "values": {"surface_energy_J_per_m2": 0.7, "ionisation_energy_eV": 7.76, "electron_affinity_eV": 1.36, "ionisation_energy_hse06_eV": 8.6, "electron_affinity_hse06_eV": 0.98, "gap_at_face_eV": 6.17, "filled_surface_states_above_valence_top_eV": 0.23, "tensile_surface_stress_averaged_over_directions_N_per_m": 2.3, "outer_atoms_move_out_from_slab_middle_A": {"O": -0.17}}, "structure": {"cell": {"a": 6.292, "b": 6.777, "c": 7.912, "beta": 126.18}, "sites": [["Y", "4e", 0.1887, 0.1522, 0.2816], ["P", "4e", 0.311, 0.6603, 0.1981], ["O", "4e", 0.1208, 0.6616, 0.6144], ["O", "4e", 0.1807, -0.0014, 0.7475], ["O", "4e", 0.3447, 0.5993, 0.028], ["O", "4e", 0.4054, 0.2085, 0.1178]], "relaxed_in": "r²SCAN", "starting_structure": "a calculated one from the Materials Cloud three-dimensional crystals database, as copied in the data set Massive Atomic Diversity", "slab": {"atoms": 72, "thickness_A": 20.3, "surface_cell": {"a": 6.29, "b": 6.59, "gamma": 75.7}}}, "ground_state": {"method": "r²SCAN", "program": "dft", "energy_above_hull_meV_per_atom": 38, "magnetic_order": "none"}, "notes_on_the_results": {"notes": ["The gap is wider than any in our tests, so the band edges may be off by more than in those.", "The remaining notes are on the crystal's structure and ground state.", "The crystal lies 38 meV per atom above another structure of this formula, a measured one (COD 1530427) in space group I4_1/amd."]}, "run_times": {"this_property": ["The learned potential PET-OMat, first guess at the structure, which DFT may not use (24 atoms): 17 s on 4 vCPUs (Intel Xeon).", "The learned potential PET-OMat, screening and relaxations of candidate slabs, 3 runs (at most 128 atoms): from 2.5 min (1 face) to 12 min (15 faces) on 16 vCPUs (Intel Xeon), summing to 17 min.", "r²SCAN relaxation in a fixed cell, 8 runs (cell with vacuum): from 21 s (72 atoms, 9 k-points, 5 steps) to 54 s (120 atoms, 6 k-points, 5 steps) on 16 vCPUs, summing to 4.9 min.", "r²SCAN single point, 9 runs (cell with vacuum): from 19 s (72 atoms, 4 k-points) to 59 s (120 atoms, 12 k-points) on 16 vCPUs (Intel Xeon), summing to 4.3 min.", "r²SCAN single point, 6 runs: from 15 s (24 atoms, 48 k-points) to 30 s (48 atoms, 4 k-points, cell with vacuum) on 4 vCPUs (Intel Xeon), summing to 2.2 min.", "r²SCAN single point with band energies, 4 runs (cell with vacuum): from 49 s (72 atoms, 16 k-points, bands at 20 k-points) to 2.7 min (120 atoms, 12 k-points, bands at 17 k-points) on 16 vCPUs (Intel Xeon), summing to 5.5 min.", "r²SCAN single point with band energies, 2 runs (24 atoms, bands at 1 k-point): 9 s (3×3×3 k-mesh) and 12 s (30 k-points) on 4 vCPUs (Intel Xeon).", "HSE06 single point with band energies (24 atoms, 3×3×3 k-mesh, bands at 3 k-points): 21 s on 16 vCPUs (Intel Xeon).", "HSE06 single point, 4 runs (4 k-points, cell with vacuum): from 39 s (48 atoms) to 80 s (72 atoms) on 16 vCPUs (Intel Xeon), summing to 3.6 min.", "Together these used 9.8 vCPU-hours.", "These runs were for 4 cuts of its faces together."]}}